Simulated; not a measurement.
{"material": "amorphous Ti₆₉Bi₃₁ oxide", "nominal_atomic_percent": {"Bi": 10.9, "O": 64.85, "Ti": 24.25}, "how_its_cells_were_made": "The learned potential PET-MAD-S 1.6 cooled 6 melts of about 99 atoms (starting temperature 3400 to 3900 K) at 75 to 87 K/ps, with its pressure corrected to DFT's, to 45% of their starting temperature, and then to 300 K in a few ps. VASP, in r²SCAN+rVV10 without spin, then relaxed each glass's atoms and volume at 0 K. Springs kept the hot anions from pairing. So fast a quench leaves more disorder than a real glass has, and the composition may really crystallise or unmix.", "cell": "Number 3 of 6. One cell's values scatter about the glass's.", "atoms_in_the_cell": {"Bi": 10, "O": 63, "Ti": 24}, "structure": {"method": "A learned potential's quench, last relaxed in r²SCAN+rVV10 by our DFT code.", "cubic_cell_side_angstrom": 10.706, "positions_angstrom": {"Bi": [[9.22, 9.67, 5.34], [3.06, 1.57, 5.24], [3.51, 9.35, 2.04], [5.17, 2.04, 2.36], [0.63, 5.6, 4.4], [5.53, 0.64, 10.08], [0.1, 7.59, 8.18], [8.1, 1.81, 7.85], [0.83, 0.46, 10.36], [8.9, 2.43, 0.96]], "O": [[8.76, 5.66, 0.64], [6.72, 2.23, 6.29], [0.9, 7.37, 0.57], [2.3, 2.49, 0.19], [0.95, 5.14, 7.12], [6.66, 7.25, 8.85], [4.12, 5.18, 6.4], [6.84, 4.7, 10.32], [6.53, 7.0, 0.73], [5.55, 8.77, 2.56], [2.61, 7.0, 5.98], [1.91, 10.34, 4.29], [3.46, 7.09, 1.64], [6.56, 9.39, 0.18], [4.71, 2.74, 9.92], [5.94, 4.33, 7.96], [1.16, 9.89, 1.47], [5.0, 4.59, 1.52], [6.91, 4.81, 5.43], [10.69, 4.0, 1.47], [0.11, 5.42, 9.61], [4.15, 8.61, 4.79], [3.13, 0.5, 9.12], [4.55, 6.01, 3.81], [9.47, 3.37, 7.03], [3.96, 2.45, 7.25], [6.07, 7.27, 6.22], [9.47, 2.99, 9.65], [2.31, 5.11, 0.71], [4.55, 3.05, 4.67], [8.83, 8.64, 1.41], [2.25, 1.76, 2.99], [3.61, 8.7, 10.53], [6.41, 10.02, 6.11], [8.95, 6.29, 5.16], [1.2, 2.65, 8.48], [9.28, 0.28, 10.58], [1.1, 9.37, 9.01], [1.57, 7.82, 3.54], [9.71, 3.95, 4.31], [8.61, 5.63, 8.06], [6.77, 1.54, 0.92], [4.3, 0.49, 1.08], [4.96, 9.0, 8.49], [0.23, 1.59, 1.57], [2.35, 7.12, 8.67], [9.1, 7.86, 9.68], [10.08, 1.2, 4.07], [0.39, 8.6, 6.05], [5.12, 0.42, 3.83], [9.5, 0.92, 6.56], [1.22, 2.72, 5.55], [10.28, 9.53, 3.37], [7.45, 3.87, 2.58], [4.47, 6.28, 9.98], [10.34, 6.42, 2.62], [7.52, 8.96, 3.93], [8.36, 8.11, 6.91], [7.39, 6.35, 2.94], [2.78, 9.68, 6.82], [7.64, 10.03, 8.61], [2.14, 4.49, 3.15], [3.2, 4.45, 8.8]], "Ti": [[0.68, 0.41, 3.05], [10.58, 3.92, 8.46], [5.73, 9.54, 4.39], [2.61, 6.72, 10.66], [3.01, 2.55, 8.88], [8.35, 9.43, 10.39], [2.99, 9.47, 8.59], [7.27, 8.13, 2.25], [10.58, 5.66, 0.77], [10.21, 2.46, 5.45], [2.09, 8.79, 5.33], [6.65, 8.93, 7.5], [5.13, 4.48, 9.48], [5.37, 7.89, 10.11], [3.57, 5.43, 2.37], [2.62, 5.66, 7.46], [7.76, 6.36, 6.52], [1.6, 3.04, 1.71], [4.46, 6.74, 5.42], [0.27, 8.2, 2.3], [6.76, 5.21, 1.45], [5.41, 3.45, 6.26], [8.08, 4.93, 4.07], [8.01, 6.24, 9.66]]}}, "density": {"method": "The volume that VASP's r²SCAN+rVV10 gave after the learned potential's quench.", "known_error": "It was 4% from the measured density (root mean square) in 45 oxide glasses and dense films.", "g_per_cm3": 5.75}, "thermal_conductivity": {"method": "Calculated by the harmonic theory of Allen and Feldman, in r²SCAN+rVV10 without spin, by our plane-wave PAW DFT code. That relaxed the cell's atoms again at its volume, to 0.003 eV/Å, and found its force constants by perturbation theory, at 500 eV and Γ. They were interpolated to 4×4×4 wavevectors, with the long-ranged forces of the Born charges. A mode's diffusivity sums its couplings to the others by the heat flux, and we gave that sum's delta function a Gaussian's standard deviation of 1.1 meV, which is four spacings of the lower half of the modes. The modes have Bose–Einstein statistics, and the structure is frozen at every temperature. Anharmonicity, the long free paths of sound waves, any electrons' heat and a film's interfaces are left out.", "known_error": "It usually reads low, and it failed its check on films. For about 55 bulk oxide glasses at room temperature, it gave a median 0.8 of the measured value, and 0.65 to 1.1 for eight in ten. About a quarter of those were measured as diffusivities, which we multiplied by our own heat capacities. For 19 oxide and nitride films the median was 0.8 too, but that range was 0.5 to 1.6, and it predicted the changes between one laboratory's films no better than assuming none. In–Zn and In–Ga–Zn oxides read 0.45 to 0.75, and no oxide of Hf or Zr could be checked. Other temperatures are nearly unchecked, and the cold values can be much lower still, as Si₃N₄'s was at 100 K.", "at_300_k_w_per_m_k": 0.898, "along_x_y_and_z_at_300_k_w_per_m_k": [0.836, 0.843, 1.02], "by_temperature_w_per_m_k": {"100 K": 0.402, "150 K": 0.588, "200 K": 0.727, "250 K": 0.827, "300 K": 0.898, "400 K": 0.988, "500 K": 1.04, "600 K": 1.07}}, "dielectric_response": {"method": "Perturbation theory in r²SCAN+rVV10 by our DFT code, on a shifted 2×2×2 mesh, with the ions' part from the harmonic modes at Γ. One soft mode can dominate that part in a cell.", "known_error": "These weren't themselves checked against measurements. In 356 oxide cells both constants were a median 2% above those of a method in VASP, whose static constant erred by about 25% against measured oxides. That one was 1.6 to 1.8 times too high for five of nine films with much La or Zr, and only 0.4 to 0.6 of the four highest measured constants, those of Nb₂O₅, SrTa₂O₆, LaLuO₃ and a bismuth borate.", "electronic_dielectric_constant": 5.66, "static_dielectric_constant": 38.0, "mean_born_charges_e": {"Bi": 4.71, "O": -2.73, "Ti": 5.21}}, "run_times": ["r²SCAN+rVV10 relaxation, perturbation theory with a field and Allen–Feldman sums in our DFT code (97 atoms): 661 s on 16 vCPUs (AMD EPYC)."]}